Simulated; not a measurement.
{"formula": "YAg2IO6", "space_group": "R-3", "property": "spin–orbit splittings at the band edges", "method": {"name": "r²SCAN with spin–orbit coupling", "program": "dft", "known_error": "In our tests on 11 semiconductors with no atom heavier than tellurium, r²SCAN's split-off energies were typically 5% under the measured ones (in Carrier and Wei, arXiv:cond-mat/0403409), while its gaps are usually too narrow, and its spin splittings have had only one test against measurement (Sakano et al., arXiv:1205.3005)."}, "notes": ["The bands, and so the gap, were made self-consistent with spin–orbit coupling, with no atom moved.", "The crystal has an inversion, which with time reversal keeps every level twofold, so no band's spins are split.", "The remaining notes are on the crystal's structure and ground state.", "r²SCAN puts Cu's and Ag's filled d levels too high, so such a compound's gap is typically 0.8 to 1.5 eV too narrow, and can close."], "values": {"r²SCAN_gap_without_the_coupling_eV": 1.78, "r²SCAN_gap_with_the_coupling_eV": 1.74, "valence_top_at": "Γ", "conduction_bottom_at": "Γ", "valence_spin_splitting_meV": 0, "valence_spin_splitting_coefficient_α_eV_Å": 0, "conduction_spin_splitting_meV": 0, "conduction_spin_splitting_coefficient_α_eV_Å": 0}, "structure": {"cell": {"a": 5.653, "c": 14.097}, "sites": [["Ag", "6c", 0, 0, 0.2497], ["Y", "3a", 0, 0, 0], ["I", "3b", 0, 0, 0.5], ["O", "18f", 0.0349, 0.4313, 0.2436]], "relaxed_in": "r²SCAN", "starting_structure": "a guess, made by putting other elements into another crystal's structure, and relaxing or resizing it with learned potentials"}, "ground_state": {"method": "r²SCAN", "program": "dft", "energy_above_hull_meV_per_atom": 8, "magnetic_order": "none"}, "notes_on_the_results": {"notes": ["Without the coupling, neither edge is a threefold level that lies clear of the other bands, so no split-off energy is given."]}, "run_times": {"this_property": ["r²SCAN+SOC single point with band energies (10 atoms, 4×4×4 k-mesh, with a search for the band edges over many further k-points): 8 s on 16 vCPUs (Intel Xeon)."]}}